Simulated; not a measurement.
{"formula": "Mg5AgGa6", "space_group": "Immm", "property": "plasma frequency and Fermi velocity", "method": {"name": "r²SCAN", "program": "The DFT code and BoltzTraP2 26.3.1", "known_error": "In our tests on 28 metals, its plasma frequencies missed the measured ones by 13% in the median and were mostly too high, most of all in the magnets Fe and FeSn, at 1.7 and 2.6 times the measured."}, "notes": ["BoltzTraP2 interpolated the bands from 8685 irreducible k-points. The sums over the Fermi surface are at 300 K, without spin–orbit coupling. The plasma frequency is Drude's, unscreened. All electrons are taken to have one mean free path λ, which isn't calculated. Correlations that make electrons heavier are left out."], "values": {"plasma_frequency_eV": 8.42, "rms_fermi_velocity_1e5_m_per_s": 12.5, "resistivity_times_mean_free_path_1e-16_ohm_m2": 9.09, "lowest_plasma_frequency_eV": 8.13, "highest_plasma_frequency_eV": 8.68, "resistivity_times_mean_free_path_along_best_axis_1e-16_ohm_m2": 8.7, "resistivity_times_mean_free_path_along_worst_axis_1e-16_ohm_m2": 9.53}, "structure": {"cell": {"a": 4.204, "b": 8.22, "c": 12.577}, "sites": [["Mg", "2a", 0, 0, 0], ["Mg", "4i", 0, 0, 0.3443], ["Mg", "4j", 0.5, 0, 0.1702], ["Ag", "2d", 0.5, 0, 0.5], ["Ga", "4h", 0, 0.2572, 0.5], ["Ga", "8l", 0, 0.2474, 0.1665]], "relaxed_in": "r²SCAN", "starting_structure": "a calculated one from the Alexandria database"}, "ground_state": {"method": "r²SCAN", "program": "dft", "energy_above_hull_meV_per_atom": 67, "magnetic_order": "none"}, "notes_on_the_results": {"notes": ["The plasma frequency is 8.68 eV along a, 8.44 along c and 8.13 along b, with a root mean square of 8.42. On their own k-mesh, these sums have 0.32 states per eV and atom at the Fermi level.", "The resistivity times λ is 8.70 × 10⁻¹⁶ Ω m² along a, 9.08 along c and 9.53 along b, with a harmonic mean of 9.09."]}, "run_times": {"this_property": ["r²SCAN single point with band energies, 16 runs (12 atoms, 288 k-points): from 13 s (bands at 64 k-points) to 98 s (bands at 1,737 k-points) on 16 vCPUs (Intel Xeon), summing to 13 min.", "BoltzTraP2, band interpolation and Boltzmann transport, 4 runs (12 atoms, 8 bands): from 17 s (188 irreducible k-points) to 20 s (64 irreducible k-points) on 4 vCPUs (Intel Xeon), summing to 72 s.", "BoltzTraP2, band interpolation and Boltzmann transport, 2 runs (12 atoms, 8 bands): 50 s (3,194 irreducible k-points) and 4.2 min (8,685 irreducible k-points) on 32 vCPUs.", "Together these used 6.3 vCPU-hours."]}}